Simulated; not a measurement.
{"material": "amorphous Al₀.₉Y₀.₁O₀.₉₁N₀.₃₉ on 4H-SiC", "family": "amorphous insulators on GaN and silicon carbide", "design": {"channel": "4H-SiC", "host": "Al", "guest": "Y", "share": 0.1, "nitrogen": 0.3}, "what": "one periodic stack of amorphous Al₀.₉Y₀.₁O₀.₉₁N₀.₃₉ and 4H-SiC(0001), with two interfaces", "formula": "Al46Y5C120H24N23O54Si120", "method": "Quenched from the melt with the learned potential PET-MAD, and partly relaxed in r²SCAN with the channel's inner planes held. The barriers use this stack's line-up, HSE06 edges for the channel, and dielectric-dependent PBE0 edges for the vibrating glass. The channel is two mirrored halves, whose backs are capped with hydrogen and face each other across a gap.", "check_against_measurements": {"summary": "Barriers for holes were compared with 18 photoemission values from three groups, mostly of simple oxides on GaN. A change of insulator within one group's values was 0.63 eV off, against 1.03 eV for predicting no change, but among the metal oxides alone it was hardly better than predicting no change. Barriers for electrons failed the same check (1.6 eV off, no better than no change), and oxynitrides, the interface's own dipole and the other properties are unchecked.", "properties": {"barrier for holes": {"bar": "missed, with an error in a change of 0.63 eV, where 0.5 was allowed and predicting no change gives 1.03", "least_change_taken_as_resolved": "0.65 eV"}}, "failed": {"barrier for electrons": "an error in a change of 1.63 eV, against a bar of 0.50 and 1.60 for predicting no change"}}, "known_limit": "Against 12 measured cases on GaN and SiC, ten of this method's conduction edges were within about 0.8 eV, as often high as low. MgO's was about 3 eV too low, and that of an oxide of Al and Ti 1.5 eV too high. So a change in the barrier for electrons between insulators was no better than predicting none.", "caveats": ["By our own rule, a cell is partly crystallised if its cations' strongest Bragg peak is over half a perfect crystal's. Glassy ones have 0.15 to 0.4 of it, and some lie between.", "The hybrid's gaps of these glasses can miss those of real films by about 2 eV either way. Silica's is 9.9 eV against a measured 8.9 (Afanas'ev and Stesmans, 2000), and MgO's barriers on GaN are 2.3 eV for holes and 0.1 for electrons, against a measured 1.2 and 2.8 (Supardan and colleagues, 2019)."], "against_photoemission": "This very pair wasn't compared. In the check's Al₂O₃ on 4H-SiC, the insulator's conduction edge over the channel's valence edge is 0.82 eV below one group's measured value, and the barrier for holes is 0.71 eV above one group's measured value. Nitrogen moves the valence edge, and this design may miss by another amount.", "quench_ps": 13.8, "partly_crystallised": false, "strongest_bragg_peak_of_the_cations": 0.252, "barriers_ev": {"electrons": 0.959, "holes": 1.159}, "r2scan_gap_at_one_k_point_ev": 2.411, "largest_force_left_ev_angstrom": 0.086, "structure_from_learned_potential": {"lattice_angstrom": [[9.228, 5.328, 0.0], [-9.228, 5.328, 0.0], [0.0, 0.0, 45.098]], "sites_fractional": [["Si", 0.9965, 0.5025, 0.6069], ["Si", 0.165, 0.8382, 0.6074], ["Si", 0.9927, 0.0069, 0.6059], ["Si", 0.1665, 0.3413, 0.6077], ["Si", 0.3289, 0.668, 0.6067], ["Si", 0.3328, 0.1701, 0.6098], ["Si", 0.492, 0.4977, 0.6105], ["Si", 0.6588, 0.835, 0.6082], ["Si", 0.4979, 0.0023, 0.6075], ["Si", 0.6674, 0.3388, 0.6083], ["Si", 0.8331, 0.6731, 0.6062], ["Si", 0.8353, 0.1727, 0.6078], ["C", 0.162, 0.6691, 0.5938], ["C", 0.3326, 0.0043, 0.5944], ["C", 0.1658, 0.1711, 0.5949], ["C", 0.3328, 0.5032, 0.5934], ["C", 0.4959, 0.8361, 0.5929], ["C", 0.4992, 0.3354, 0.5949], ["C", 0.662, 0.6673, 0.5956], ["C", 0.8262, 0.0027, 0.5933], ["C", 0.6663, 0.1708, 0.595], ["C", 0.8315, 0.5046, 0.5936], ["C", 0.9981, 0.8401, 0.5931], ["C", 0.9989, 0.3379, 0.5932], ["Si", 0.1658, 0.6669, 0.5518], ["Si", 0.3334, 0.001, 0.5521], ["Si", 0.1671, 0.1677, 0.5523], ["Si", 0.3336, 0.5004, 0.5519], ["Si", 0.4994, 0.8339, 0.5516], ["Si", 0.4997, 0.3336, 0.5525], ["Si", 0.6651, 0.6663, 0.5525], ["Si", 0.8317, 0.0003, 0.5516], ["Si", 0.6665, 0.1673, 0.5522], ["Si", 0.8328, 0.5006, 0.5515], ["Si", 0.9998, 0.8345, 0.5514], ["Si", 0.0001, 0.3342, 0.5516], ["C", 0.1667, 0.5, 0.538], ["C", 0.3333, 0.8333, 0.538], ["C", 0.1667, 1.0, 0.538], ["C", 0.3333, 0.3333, 0.538], ["C", 0.5, 0.6667, 0.538], ["C", 0.5, 0.1667, 0.538], ["C", 0.6667, 0.5, 0.538], ["C", 0.8333, 0.8333, 0.538], ["C", 0.6667, 1.0, 0.538], ["C", 0.8333, 0.3333, 0.538], ["C", 0.0, 0.6667, 0.538], ["C", 0.0, 0.1667, 0.538], ["Si", 0.1667, 0.5, 0.496], ["Si", 0.3333, 0.8333, 0.496], ["Si", 0.1667, 1.0, 0.496], ["Si", 0.3333, 0.3333, 0.496], ["Si", 0.5, 0.6667, 0.496], ["Si", 0.5, 0.1667, 0.496], ["Si", 0.6667, 0.5, 0.496], ["Si", 0.8333, 0.8333, 0.496], ["Si", 0.6667, 1.0, 0.496], ["Si", 0.8333, 0.3333, 0.496], ["Si", 0.0, 0.6667, 0.496], ["Si", 0.0, 0.1667, 0.496], ["C", 0.1667, 0.6667, 0.482], ["C", 0.3333, 0.0, 0.482], ["C", 0.1667, 0.1667, 0.482], ["C", 0.3333, 0.5, 0.482], ["C", 0.5, 0.8333, 0.482], ["C", 0.5, 0.3333, 0.482], ["C", 0.6667, 0.6667, 0.482], ["C", 0.8333, 0.0, 0.482], ["C", 0.6667, 0.1667, 0.482], ["C", 0.8333, 0.5, 0.482], ["C", 0.0, 0.8333, 0.482], ["C", 0.0, 0.3333, 0.482], ["Si", 0.1667, 0.6667, 0.4402], ["Si", 0.3333, 0.0, 0.4402], ["Si", 0.1667, 0.1667, 0.4402], ["Si", 0.3333, 0.5, 0.4402], ["Si", 0.5, 0.8333, 0.4402], ["Si", 0.5, 0.3333, 0.4402], ["Si", 0.6667, 0.6667, 0.4402], ["Si", 0.8333, 0.0, 0.4402], ["Si", 0.6667, 0.1667, 0.4402], ["Si", 0.8333, 0.5, 0.4402], ["Si", 0.0, 0.8333, 0.4402], ["Si", 0.0, 0.3333, 0.4402], ["C", 1.0, 0.5, 0.4263], ["C", 0.1667, 0.8333, 0.4263], ["C", 0.0, 0.0, 0.4263], ["C", 0.1667, 0.3333, 0.4263], ["C", 0.3333, 0.6667, 0.4263], ["C", 0.3333, 0.1667, 0.4263], ["C", 0.5, 0.5, 0.4263], ["C", 0.6667, 0.8333, 0.4263], ["C", 0.5, 1.0, 0.4263], ["C", 0.6667, 0.3333, 0.4263], ["C", 0.8333, 0.6667, 0.4263], ["C", 0.8333, 0.1667, 0.4263], ["Si", 1.0, 0.5, 0.3843], ["Si", 0.1667, 0.8333, 0.3843], ["Si", 0.0, 0.0, 0.3843], ["Si", 0.1667, 0.3333, 0.3843], ["Si", 0.3333, 0.6667, 0.3843], ["Si", 0.3333, 0.1667, 0.3843], ["Si", 0.5, 0.5, 0.3843], ["Si", 0.6667, 0.8333, 0.3843], ["Si", 0.5, 1.0, 0.3843], ["Si", 0.6667, 0.3333, 0.3843], ["Si", 0.8333, 0.6667, 0.3843], ["Si", 0.8333, 0.1667, 0.3843], ["C", 0.1667, 0.6667, 0.3704], ["C", 0.3333, 0.0, 0.3704], ["C", 0.1667, 0.1667, 0.3704], ["C", 0.3333, 0.5, 0.3704], ["C", 0.5, 0.8333, 0.3704], ["C", 0.5, 0.3333, 0.3704], ["C", 0.6667, 0.6667, 0.3704], ["C", 0.8333, 0.0, 0.3704], ["C", 0.6667, 0.1667, 0.3704], ["C", 0.8333, 0.5, 0.3704], ["C", 0.0, 0.8333, 0.3704], ["C", 0.0, 0.3333, 0.3704], ["H", 0.1667, 0.6667, 0.3466], ["H", 0.3333, 0.0, 0.3466], ["H", 0.1667, 0.1667, 0.3466], ["H", 0.3333, 0.5, 0.3466], ["H", 0.5, 0.8333, 0.3466], ["H", 0.5, 0.3333, 0.3466], ["H", 0.6667, 0.6667, 0.3466], ["H", 0.8333, 0.0, 0.3466], ["H", 0.6667, 0.1667, 0.3466], ["H", 0.8333, 0.5, 0.3466], ["H", 0.0, 0.8333, 0.3466], ["H", 0.0, 0.3333, 0.3466], ["Si", 0.0015, 0.4998, 0.0003], ["Si", 0.1664, 0.8332, 0.9995], ["Si", 0.0036, 0.0007, 0.0007], ["Si", 0.1715, 0.3347, 0.9987], ["Si", 0.3389, 0.6711, 0.9985], ["Si", 0.3423, 0.1724, 0.9979], ["Si", 0.5074, 0.5008, 0.0008], ["Si", 0.6678, 0.829, 0.9991], ["Si", 0.5023, 0.9987, 0.0001], ["Si", 0.6713, 0.3294, 0.0005], ["Si", 0.8345, 0.6681, 0.0017], ["Si", 0.8384, 0.165, 0.9989], ["C", 0.1696, 0.6667, 0.0128], ["C", 0.335, 0.0012, 0.0125], ["C", 0.1732, 0.1686, 0.013], ["C", 0.3378, 0.5024, 0.0125], ["C", 0.5036, 0.834, 0.0135], ["C", 0.506, 0.3336, 0.0138], ["C", 0.6692, 0.6672, 0.015], ["C", 0.8343, 0.9974, 0.0135], ["C", 0.6698, 0.1638, 0.0139], ["C", 0.8349, 0.4991, 0.0139], ["C", 0.0024, 0.8342, 0.0146], ["C", 0.0041, 0.3349, 0.0135], ["Si", 0.1673, 0.6664, 0.0555], ["Si", 0.3332, 0.0005, 0.0553], ["Si", 0.1683, 0.1671, 0.0554], ["Si", 0.3336, 0.5006, 0.0552], ["Si", 0.5008, 0.8335, 0.0557], ["Si", 0.5008, 0.333, 0.0559], ["Si", 0.6671, 0.6671, 0.0564], ["Si", 0.833, 0.9994, 0.0555], ["Si", 0.6673, 0.1659, 0.0558], ["Si", 0.8333, 0.4994, 0.0561], ["Si", 0.0006, 0.8339, 0.0562], ["Si", 0.0008, 0.3338, 0.0556], ["C", 0.1667, 0.5, 0.0697], ["C", 0.3333, 0.8333, 0.0697], ["C", 0.1667, 1.0, 0.0697], ["C", 0.3333, 0.3333, 0.0697], ["C", 0.5, 0.6667, 0.0697], ["C", 0.5, 0.1667, 0.0697], ["C", 0.6667, 0.5, 0.0697], ["C", 0.8333, 0.8333, 0.0697], ["C", 0.6667, 1.0, 0.0697], ["C", 0.8333, 0.3333, 0.0697], ["C", 0.0, 0.6667, 0.0697], ["C", 0.0, 0.1667, 0.0697], ["Si", 0.1667, 0.5, 0.1117], ["Si", 0.3333, 0.8333, 0.1117], ["Si", 0.1667, 1.0, 0.1117], ["Si", 0.3333, 0.3333, 0.1117], ["Si", 0.5, 0.6667, 0.1117], ["Si", 0.5, 0.1667, 0.1117], ["Si", 0.6667, 0.5, 0.1117], ["Si", 0.8333, 0.8333, 0.1117], ["Si", 0.6667, 1.0, 0.1117], ["Si", 0.8333, 0.3333, 0.1117], ["Si", 0.0, 0.6667, 0.1117], ["Si", 0.0, 0.1667, 0.1117], ["C", 0.1667, 0.6667, 0.1256], ["C", 0.3333, 0.0, 0.1256], ["C", 0.1667, 0.1667, 0.1256], ["C", 0.3333, 0.5, 0.1256], ["C", 0.5, 0.8333, 0.1256], ["C", 0.5, 0.3333, 0.1256], ["C", 0.6667, 0.6667, 0.1256], ["C", 0.8333, 0.0, 0.1256], ["C", 0.6667, 0.1667, 0.1256], ["C", 0.8333, 0.5, 0.1256], ["C", 0.0, 0.8333, 0.1256], ["C", 0.0, 0.3333, 0.1256], ["Si", 0.1667, 0.6667, 0.1675], ["Si", 0.3333, 0.0, 0.1675], ["Si", 0.1667, 0.1667, 0.1675], ["Si", 0.3333, 0.5, 0.1675], ["Si", 0.5, 0.8333, 0.1675], ["Si", 0.5, 0.3333, 0.1675], ["Si", 0.6667, 0.6667, 0.1675], ["Si", 0.8333, 0.0, 0.1675], ["Si", 0.6667, 0.1667, 0.1675], ["Si", 0.8333, 0.5, 0.1675], ["Si", 0.0, 0.8333, 0.1675], ["Si", 0.0, 0.3333, 0.1675], ["C", 1.0, 0.5, 0.1813], ["C", 0.1667, 0.8333, 0.1813], ["C", 0.0, 0.0, 0.1813], ["C", 0.1667, 0.3333, 0.1813], ["C", 0.3333, 0.6667, 0.1813], ["C", 0.3333, 0.1667, 0.1813], ["C", 0.5, 0.5, 0.1813], ["C", 0.6667, 0.8333, 0.1813], ["C", 0.5, 1.0, 0.1813], ["C", 0.6667, 0.3333, 0.1813], ["C", 0.8333, 0.6667, 0.1813], ["C", 0.8333, 0.1667, 0.1813], ["Si", 1.0, 0.5, 0.2233], ["Si", 0.1667, 0.8333, 0.2233], ["Si", 0.0, 0.0, 0.2233], ["Si", 0.1667, 0.3333, 0.2233], ["Si", 0.3333, 0.6667, 0.2233], ["Si", 0.3333, 0.1667, 0.2233], ["Si", 0.5, 0.5, 0.2233], ["Si", 0.6667, 0.8333, 0.2233], ["Si", 0.5, 1.0, 0.2233], ["Si", 0.6667, 0.3333, 0.2233], ["Si", 0.8333, 0.6667, 0.2233], ["Si", 0.8333, 0.1667, 0.2233], ["C", 0.1667, 0.6667, 0.2373], ["C", 0.3333, 0.0, 0.2373], ["C", 0.1667, 0.1667, 0.2373], ["C", 0.3333, 0.5, 0.2373], ["C", 0.5, 0.8333, 0.2373], ["C", 0.5, 0.3333, 0.2373], ["C", 0.6667, 0.6667, 0.2373], ["C", 0.8333, 0.0, 0.2373], ["C", 0.6667, 0.1667, 0.2373], ["C", 0.8333, 0.5, 0.2373], ["C", 0.0, 0.8333, 0.2373], ["C", 0.0, 0.3333, 0.2373], ["H", 0.1667, 0.6667, 0.261], ["H", 0.3333, 0.0, 0.261], ["H", 0.1667, 0.1667, 0.261], ["H", 0.3333, 0.5, 0.261], ["H", 0.5, 0.8333, 0.261], ["H", 0.5, 0.3333, 0.261], ["H", 0.6667, 0.6667, 0.261], ["H", 0.8333, 0.0, 0.261], ["H", 0.6667, 0.1667, 0.261], ["H", 0.8333, 0.5, 0.261], ["H", 0.0, 0.8333, 0.261], ["H", 0.0, 0.3333, 0.261], ["O", 0.998, 0.1078, 0.9109], ["N", 0.3672, 0.0398, 0.7093], ["O", 0.2688, 0.2481, 0.7039], ["O", 0.3308, 0.6791, 0.6424], ["Al", 0.3853, 0.3247, 0.6711], ["O", 0.8444, 0.3249, 0.9081], ["N", 0.7234, 0.0162, 0.6951], ["O", 0.6598, 0.1695, 0.7355], ["Al", 0.7594, 0.0743, 0.7349], ["O", 0.499, 0.9948, 0.6447], ["N", 0.2822, 0.2801, 0.8706], ["O", 0.0671, 0.4457, 0.8084], ["O", 0.6567, 0.8014, 0.9626], ["Y", 0.843, 0.8501, 0.9305], ["Al", 0.8441, 0.3248, 0.9459], ["Al", 0.8649, 0.73, 0.7949], ["Al", 0.4882, 0.0214, 0.8456], ["Al", 0.0401, 0.3384, 0.7261], ["Al", 0.9843, 0.5562, 0.7218], ["Al", 0.4882, 0.6642, 0.9405], ["Al", 0.047, 0.1046, 0.8212], ["N", 0.9497, 0.7214, 0.9114], ["Al", 0.8829, 0.0719, 0.6718], ["Y", 0.5771, 0.1606, 0.6823], ["Al", 0.4771, 0.8251, 0.6586], ["O", 0.5475, 0.5163, 0.7494], ["O", 0.8604, 0.187, 0.6441], ["N", 0.9286, 0.4161, 0.7512], ["Al", 0.3843, 0.1513, 0.8901], ["N", 0.8108, 0.4521, 0.8602], ["Al", 0.0108, 0.8634, 0.6576], ["Y", 0.1795, 0.6297, 0.7803], ["N", 0.1155, 0.7489, 0.8626], ["Al", 0.9627, 0.3105, 0.7813], ["O", 0.1941, 0.4281, 0.7513], ["Al", 0.361, 0.2647, 0.8346], ["O", 0.6683, 0.1505, 0.8586], ["O", 0.7451, 0.8263, 0.8882], ["O", 0.4948, 0.0024, 0.9631], ["Al", 0.9896, 0.6692, 0.9474], ["O", 0.5234, 0.5089, 0.9649], ["O", 0.968, 0.9953, 0.6428], ["Al", 0.5128, 0.1648, 0.9422], ["O", 0.0627, 0.4794, 0.6981], ["O", 0.3805, 0.1979, 0.9612], ["Al", 0.913, 0.6398, 0.8733], ["O", 0.4821, 0.633, 0.856], ["N", 0.1367, 0.732, 0.7347], ["N", 0.6419, 0.8853, 0.7519], ["O", 0.4704, 0.476, 0.6461], ["O", 0.0051, 0.2324, 0.6916], ["O", 0.3986, 0.9198, 0.757], ["O", 0.8436, 0.6753, 0.9654], ["Al", 0.584, 0.4488, 0.7842], ["Al", 0.5518, 0.7095, 0.8203], ["N", 0.884, 0.7941, 0.7525], ["Al", 0.4788, 0.4012, 0.9318], ["O", 0.4452, 0.0349, 0.9121], ["O", 0.858, 0.6814, 0.6437], ["O", 0.4257, 0.8516, 0.8628], ["Al", 0.7199, 0.5019, 0.8323], ["Al", 0.8689, 0.7622, 0.7115], ["O", 0.2233, 0.2158, 0.8057], ["N", 0.5279, 0.2734, 0.7659], ["N", 0.5277, 0.4208, 0.823], ["O", 0.3924, 0.1149, 0.8508], ["Al", 0.6325, 0.5154, 0.7123], ["Al", 0.732, 0.3197, 0.7671], ["O", 0.4154, 0.7123, 0.7962], ["Y", 0.2966, 0.2986, 0.7554], ["Al", 0.5748, 0.8114, 0.8754], ["O", 0.6911, 0.3544, 0.6452], ["Al", 0.1183, 0.1143, 0.8837], ["N", 0.8348, 0.5681, 0.7017], ["Al", 0.7374, 0.0877, 0.8253], ["Al", 0.0158, 0.172, 0.947], ["O", 0.2045, 0.0278, 0.9023], ["Al", 0.8294, 0.8645, 0.8528], ["Al", 0.5137, 0.8874, 0.7802], ["O", 0.517, 0.8091, 0.9142], ["O", 0.1527, 0.8472, 0.6431], ["Al", 0.7006, 0.3012, 0.8854], ["N", 0.6714, 0.7052, 0.7093], ["O", 0.5415, 0.3559, 0.6922], ["O", 0.7746, 0.514, 0.7913], ["O", 0.9381, 0.9604, 0.7971], ["N", 0.0743, 0.7847, 0.7963], ["N", 0.0182, 0.9208, 0.6947], ["N", 0.429, 0.5179, 0.9144], ["Al", 0.6702, 0.7233, 0.7538], ["O", 0.1668, 0.3221, 0.9627], ["O", 0.1639, 0.3555, 0.6434], ["Al", 0.9615, 0.001, 0.7596], ["O", 0.6778, 0.3095, 0.9631], ["O", 0.1501, 0.0387, 0.749], ["O", 0.3607, 0.6942, 0.962], ["O", 0.1477, 0.8151, 0.9635], ["O", 0.9781, 0.4898, 0.6445], ["O", 0.9785, 0.5026, 0.9621], ["Al", 0.1391, 0.8419, 0.9], ["Al", 0.1997, 0.057, 0.7081], ["N", 0.9465, 0.1637, 0.7521], ["N", 0.685, 0.8939, 0.8367], ["Al", 0.0868, 0.8429, 0.7582], ["O", 0.6392, 0.8365, 0.6441], ["O", 0.2399, 0.7608, 0.913], ["N", 0.0343, 0.9875, 0.8522], ["O", 0.0007, 0.0093, 0.9642], ["O", 0.6652, 0.6847, 0.7929], ["O", 0.3405, 0.1776, 0.6462], ["Al", 0.3179, 0.8504, 0.7196], ["Al", 0.4714, 0.1085, 0.7458], ["Y", 0.9901, 0.3877, 0.8539], ["Al", 0.4081, 0.8702, 0.9317], ["Al", 0.066, 0.839, 0.8345], ["Al", 0.3513, 0.4785, 0.8782], ["O", 0.4323, 0.8024, 0.6976], ["O", 0.7811, 0.228, 0.7952], ["Al", 0.2566, 0.7099, 0.8753], ["Al", 0.0384, 0.3745, 0.6655], ["Al", 0.6083, 0.835, 0.7101], ["N", 0.8564, 0.1765, 0.9614], ["Al", 0.835, 0.5195, 0.662], ["N", 0.8462, 0.7067, 0.8391], ["N", 0.548, 0.2999, 0.9096], ["O", 0.545, 0.0099, 0.8095], ["O", 0.2072, 0.5258, 0.8727], ["O", 0.9371, 0.1806, 0.8316]]}, "structure_after_r2scan": {"lattice_angstrom": [[9.228, 5.328, 0.0], [-9.228, 5.328, 0.0], [0.0, 0.0, 45.098]], "sites_fractional": [["Si", 0.997, 0.5001, 0.607], ["Si", 0.1656, 0.8359, 0.6074], ["Si", 0.9925, 0.0038, 0.6063], ["Si", 0.1667, 0.3389, 0.6079], ["Si", 0.3295, 0.6665, 0.6069], ["Si", 0.3326, 0.1669, 0.6095], ["Si", 0.4911, 0.4944, 0.6107], ["Si", 0.6596, 0.8327, 0.6081], ["Si", 0.4977, 0.9996, 0.6076], ["Si", 0.6666, 0.3357, 0.6084], ["Si", 0.8328, 0.6695, 0.6064], ["Si", 0.8351, 0.1705, 0.6076], ["C", 0.1624, 0.667, 0.5939], ["C", 0.3328, 0.0018, 0.5943], ["C", 0.1653, 0.1686, 0.5951], ["C", 0.3327, 0.5014, 0.5936], ["C", 0.4966, 0.8343, 0.5928], ["C", 0.4989, 0.3331, 0.5948], ["C", 0.6622, 0.6648, 0.5959], ["C", 0.827, 0.0008, 0.5934], ["C", 0.6659, 0.1684, 0.5951], ["C", 0.8315, 0.5019, 0.5936], ["C", 0.9978, 0.8374, 0.5933], ["C", 0.999, 0.3357, 0.5932], ["Si", 0.1658, 0.6664, 0.5519], ["Si", 0.3335, 0.0005, 0.5522], ["Si", 0.1669, 0.1672, 0.5524], ["Si", 0.3336, 0.5001, 0.5521], ["Si", 0.4995, 0.8336, 0.5516], ["Si", 0.4998, 0.3333, 0.5526], ["Si", 0.665, 0.6657, 0.5527], ["Si", 0.8318, 0.0001, 0.5517], ["Si", 0.6663, 0.1668, 0.5523], ["Si", 0.8328, 0.5001, 0.5517], ["Si", 0.9997, 0.8342, 0.5516], ["Si", 0.0001, 0.3339, 0.5517], ["C", 0.1667, 0.5, 0.538], ["C", 0.3333, 0.8333, 0.538], ["C", 0.1667, 1.0, 0.538], ["C", 0.3333, 0.3333, 0.538], ["C", 0.5, 0.6667, 0.538], ["C", 0.5, 0.1667, 0.538], ["C", 0.6667, 0.5, 0.538], ["C", 0.8333, 0.8333, 0.538], ["C", 0.6667, 1.0, 0.538], ["C", 0.8333, 0.3333, 0.538], ["C", 0.0, 0.6667, 0.538], ["C", 0.0, 0.1667, 0.538], ["Si", 0.1667, 0.5, 0.496], ["Si", 0.3333, 0.8333, 0.496], ["Si", 0.1667, 1.0, 0.496], ["Si", 0.3333, 0.3333, 0.496], ["Si", 0.5, 0.6667, 0.496], ["Si", 0.5, 0.1667, 0.496], ["Si", 0.6667, 0.5, 0.496], ["Si", 0.8333, 0.8333, 0.496], ["Si", 0.6667, 1.0, 0.496], ["Si", 0.8333, 0.3333, 0.496], ["Si", 0.0, 0.6667, 0.496], ["Si", 0.0, 0.1667, 0.496], ["C", 0.1667, 0.6667, 0.482], ["C", 0.3333, 0.0, 0.482], ["C", 0.1667, 0.1667, 0.482], ["C", 0.3333, 0.5, 0.482], ["C", 0.5, 0.8333, 0.482], ["C", 0.5, 0.3333, 0.482], ["C", 0.6667, 0.6667, 0.482], ["C", 0.8333, 0.0, 0.482], ["C", 0.6667, 0.1667, 0.482], ["C", 0.8333, 0.5, 0.482], ["C", 0.0, 0.8333, 0.482], ["C", 0.0, 0.3333, 0.482], ["Si", 0.1667, 0.6667, 0.4402], ["Si", 0.3333, 0.0, 0.4402], ["Si", 0.1667, 0.1667, 0.4402], ["Si", 0.3333, 0.5, 0.4402], ["Si", 0.5, 0.8333, 0.4402], ["Si", 0.5, 0.3333, 0.4402], ["Si", 0.6667, 0.6667, 0.4402], ["Si", 0.8333, 0.0, 0.4402], ["Si", 0.6667, 0.1667, 0.4402], ["Si", 0.8333, 0.5, 0.4402], ["Si", 0.0, 0.8333, 0.4402], ["Si", 0.0, 0.3333, 0.4402], ["C", 1.0, 0.5, 0.4263], ["C", 0.1667, 0.8333, 0.4263], ["C", 0.0, 0.0, 0.4263], ["C", 0.1667, 0.3333, 0.4263], ["C", 0.3333, 0.6667, 0.4263], ["C", 0.3333, 0.1667, 0.4263], ["C", 0.5, 0.5, 0.4263], ["C", 0.6667, 0.8333, 0.4263], ["C", 0.5, 1.0, 0.4263], ["C", 0.6667, 0.3333, 0.4263], ["C", 0.8333, 0.6667, 0.4263], ["C", 0.8333, 0.1667, 0.4263], ["Si", 1.0, 0.5, 0.3843], ["Si", 0.1667, 0.8333, 0.3843], ["Si", 0.0, 0.0, 0.3843], ["Si", 0.1667, 0.3333, 0.3843], ["Si", 0.3333, 0.6667, 0.3843], ["Si", 0.3333, 0.1667, 0.3843], ["Si", 0.5, 0.5, 0.3843], ["Si", 0.6667, 0.8333, 0.3843], ["Si", 0.5, 1.0, 0.3843], ["Si", 0.6667, 0.3333, 0.3843], ["Si", 0.8333, 0.6667, 0.3843], ["Si", 0.8333, 0.1667, 0.3843], ["C", 0.1667, 0.6667, 0.3704], ["C", 0.3333, 0.0, 0.3704], ["C", 0.1667, 0.1667, 0.3704], ["C", 0.3333, 0.5, 0.3704], ["C", 0.5, 0.8333, 0.3704], ["C", 0.5, 0.3333, 0.3704], ["C", 0.6667, 0.6667, 0.3704], ["C", 0.8333, 0.0, 0.3704], ["C", 0.6667, 0.1667, 0.3704], ["C", 0.8333, 0.5, 0.3704], ["C", 0.0, 0.8333, 0.3704], ["C", 0.0, 0.3333, 0.3704], ["H", 0.1667, 0.6667, 0.3466], ["H", 0.3333, 0.0, 0.3466], ["H", 0.1667, 0.1667, 0.3466], ["H", 0.3333, 0.5, 0.3466], ["H", 0.5, 0.8333, 0.3466], ["H", 0.5, 0.3333, 0.3466], ["H", 0.6667, 0.6667, 0.3466], ["H", 0.8333, 0.0, 0.3466], ["H", 0.6667, 0.1667, 0.3466], ["H", 0.8333, 0.5, 0.3466], ["H", 0.0, 0.8333, 0.3466], ["H", 0.0, 0.3333, 0.3466], ["Si", 0.0001, 0.4975, 0.0004], ["Si", 0.1647, 0.8303, 0.9994], ["Si", 0.002, 0.9981, 0.0007], ["Si", 0.1695, 0.3319, 0.9988], ["Si", 0.338, 0.6684, 0.9987], ["Si", 0.3411, 0.1708, 0.9979], ["Si", 0.5058, 0.4992, 0.001], ["Si", 0.667, 0.8267, 0.999], ["Si", 0.5009, 0.9961, 0.0001], ["Si", 0.6697, 0.3273, 0.0004], ["Si", 0.8332, 0.6659, 0.0017], ["Si", 0.8374, 0.1627, 0.999], ["C", 0.1688, 0.6647, 0.0128], ["C", 0.3337, 0.9993, 0.0123], ["C", 0.172, 0.1663, 0.013], ["C", 0.3361, 0.4999, 0.0127], ["C", 0.5027, 0.8321, 0.0136], ["C", 0.5049, 0.3321, 0.0138], ["C", 0.6681, 0.665, 0.0151], ["C", 0.8333, 0.9953, 0.0136], ["C", 0.6685, 0.1618, 0.0139], ["C", 0.8337, 0.4972, 0.014], ["C", 0.0015, 0.8325, 0.0146], ["C", 0.003, 0.3332, 0.0137], ["Si", 0.1671, 0.6659, 0.0554], ["Si", 0.3328, 0.0002, 0.0551], ["Si", 0.1682, 0.1666, 0.0553], ["Si", 0.3332, 0.5001, 0.0552], ["Si", 0.5009, 0.8333, 0.0555], ["Si", 0.5007, 0.3328, 0.0558], ["Si", 0.667, 0.6668, 0.0563], ["Si", 0.8325, 0.9988, 0.0555], ["Si", 0.667, 0.1654, 0.0557], ["Si", 0.8329, 0.499, 0.056], ["Si", 0.0004, 0.8336, 0.056], ["Si", 0.0007, 0.3336, 0.0555], ["C", 0.1667, 0.5, 0.0697], ["C", 0.3333, 0.8333, 0.0697], ["C", 0.1667, 1.0, 0.0697], ["C", 0.3333, 0.3333, 0.0697], ["C", 0.5, 0.6667, 0.0697], ["C", 0.5, 0.1667, 0.0697], ["C", 0.6667, 0.5, 0.0697], ["C", 0.8333, 0.8333, 0.0697], ["C", 0.6667, 1.0, 0.0697], ["C", 0.8333, 0.3333, 0.0697], ["C", 0.0, 0.6667, 0.0697], ["C", 0.0, 0.1667, 0.0697], ["Si", 0.1667, 0.5, 0.1117], ["Si", 0.3333, 0.8333, 0.1117], ["Si", 0.1667, 1.0, 0.1117], ["Si", 0.3333, 0.3333, 0.1117], ["Si", 0.5, 0.6667, 0.1117], ["Si", 0.5, 0.1667, 0.1117], ["Si", 0.6667, 0.5, 0.1117], ["Si", 0.8333, 0.8333, 0.1117], ["Si", 0.6667, 1.0, 0.1117], ["Si", 0.8333, 0.3333, 0.1117], ["Si", 0.0, 0.6667, 0.1117], ["Si", 0.0, 0.1667, 0.1117], ["C", 0.1667, 0.6667, 0.1256], ["C", 0.3333, 0.0, 0.1256], ["C", 0.1667, 0.1667, 0.1256], ["C", 0.3333, 0.5, 0.1256], ["C", 0.5, 0.8333, 0.1256], ["C", 0.5, 0.3333, 0.1256], ["C", 0.6667, 0.6667, 0.1256], ["C", 0.8333, 0.0, 0.1256], ["C", 0.6667, 0.1667, 0.1256], ["C", 0.8333, 0.5, 0.1256], ["C", 0.0, 0.8333, 0.1256], ["C", 0.0, 0.3333, 0.1256], ["Si", 0.1667, 0.6667, 0.1675], ["Si", 0.3333, 0.0, 0.1675], ["Si", 0.1667, 0.1667, 0.1675], ["Si", 0.3333, 0.5, 0.1675], ["Si", 0.5, 0.8333, 0.1675], ["Si", 0.5, 0.3333, 0.1675], ["Si", 0.6667, 0.6667, 0.1675], ["Si", 0.8333, 0.0, 0.1675], ["Si", 0.6667, 0.1667, 0.1675], ["Si", 0.8333, 0.5, 0.1675], ["Si", 0.0, 0.8333, 0.1675], ["Si", 0.0, 0.3333, 0.1675], ["C", 1.0, 0.5, 0.1813], ["C", 0.1667, 0.8333, 0.1813], ["C", 0.0, 0.0, 0.1813], ["C", 0.1667, 0.3333, 0.1813], ["C", 0.3333, 0.6667, 0.1813], ["C", 0.3333, 0.1667, 0.1813], ["C", 0.5, 0.5, 0.1813], ["C", 0.6667, 0.8333, 0.1813], ["C", 0.5, 1.0, 0.1813], ["C", 0.6667, 0.3333, 0.1813], ["C", 0.8333, 0.6667, 0.1813], ["C", 0.8333, 0.1667, 0.1813], ["Si", 1.0, 0.5, 0.2233], ["Si", 0.1667, 0.8333, 0.2233], ["Si", 0.0, 0.0, 0.2233], ["Si", 0.1667, 0.3333, 0.2233], ["Si", 0.3333, 0.6667, 0.2233], ["Si", 0.3333, 0.1667, 0.2233], ["Si", 0.5, 0.5, 0.2233], ["Si", 0.6667, 0.8333, 0.2233], ["Si", 0.5, 1.0, 0.2233], ["Si", 0.6667, 0.3333, 0.2233], ["Si", 0.8333, 0.6667, 0.2233], ["Si", 0.8333, 0.1667, 0.2233], ["C", 0.1667, 0.6667, 0.2373], ["C", 0.3333, 0.0, 0.2373], ["C", 0.1667, 0.1667, 0.2373], ["C", 0.3333, 0.5, 0.2373], ["C", 0.5, 0.8333, 0.2373], ["C", 0.5, 0.3333, 0.2373], ["C", 0.6667, 0.6667, 0.2373], ["C", 0.8333, 0.0, 0.2373], ["C", 0.6667, 0.1667, 0.2373], ["C", 0.8333, 0.5, 0.2373], ["C", 0.0, 0.8333, 0.2373], ["C", 0.0, 0.3333, 0.2373], ["H", 0.1667, 0.6667, 0.261], ["H", 0.3333, 0.0, 0.261], ["H", 0.1667, 0.1667, 0.261], ["H", 0.3333, 0.5, 0.261], ["H", 0.5, 0.8333, 0.261], ["H", 0.5, 0.3333, 0.261], ["H", 0.6667, 0.6667, 0.261], ["H", 0.8333, 0.0, 0.261], ["H", 0.6667, 0.1667, 0.261], ["H", 0.8333, 0.5, 0.261], ["H", 0.0, 0.8333, 0.261], ["H", 0.0, 0.3333, 0.261], ["O", 0.995, 0.0993, 0.9107], ["N", 0.3642, 0.0254, 0.7099], ["O", 0.2634, 0.2323, 0.7035], ["O", 0.3334, 0.6788, 0.6424], ["Al", 0.3801, 0.3145, 0.6708], ["O", 0.8386, 0.3139, 0.9084], ["N", 0.7165, 0.0022, 0.6954], ["O", 0.6557, 0.1559, 0.7364], ["Al", 0.7536, 0.0596, 0.7353], ["O", 0.499, 0.9907, 0.6449], ["N", 0.2789, 0.2636, 0.8706], ["O", 0.0627, 0.4259, 0.808], ["O", 0.6561, 0.7972, 0.9627], ["Y", 0.8403, 0.8424, 0.9304], ["Al", 0.841, 0.3195, 0.9461], ["Al", 0.8625, 0.7164, 0.7948], ["Al", 0.482, 0.0049, 0.8459], ["Al", 0.0357, 0.3219, 0.726], ["Al", 0.9783, 0.5391, 0.722], ["Al", 0.4831, 0.6496, 0.9408], ["Al", 0.0414, 0.0863, 0.8212], ["N", 0.9459, 0.7094, 0.9112], ["Al", 0.8732, 0.0603, 0.6713], ["Y", 0.5713, 0.1523, 0.6828], ["Al", 0.48, 0.8223, 0.6589], ["O", 0.5444, 0.502, 0.7493], ["O", 0.8597, 0.1834, 0.6442], ["N", 0.9241, 0.3991, 0.7515], ["Al", 0.3788, 0.1412, 0.8897], ["N", 0.8054, 0.4364, 0.8601], ["Al", 0.0099, 0.8558, 0.6575], ["Y", 0.1752, 0.6078, 0.7794], ["N", 0.1105, 0.7323, 0.8628], ["Al", 0.9527, 0.2897, 0.7816], ["O", 0.1943, 0.4147, 0.7498], ["Al", 0.3566, 0.2496, 0.8342], ["O", 0.6627, 0.1335, 0.859], ["O", 0.7414, 0.8107, 0.8881], ["O", 0.4919, 0.9961, 0.9631], ["Al", 0.9868, 0.6632, 0.9474], ["O", 0.5178, 0.5055, 0.965], ["O", 0.9652, 0.9879, 0.6433], ["Al", 0.5094, 0.1549, 0.9417], ["O", 0.0515, 0.4603, 0.6979], ["O", 0.381, 0.1978, 0.9609], ["Al", 0.9085, 0.6245, 0.8734], ["O", 0.476, 0.616, 0.8563], ["N", 0.1329, 0.7144, 0.7345], ["N", 0.6384, 0.8696, 0.7521], ["O", 0.4675, 0.4683, 0.6462], ["O", 0.0, 0.2161, 0.6914], ["O", 0.3954, 0.903, 0.7572], ["O", 0.8421, 0.6714, 0.9655], ["Al", 0.5783, 0.4344, 0.7841], ["Al", 0.5468, 0.6877, 0.8204], ["N", 0.8814, 0.7786, 0.7524], ["Al", 0.4683, 0.3847, 0.9332], ["O", 0.4417, 0.0232, 0.912], ["O", 0.8582, 0.6746, 0.6439], ["O", 0.42, 0.8349, 0.8631], ["Al", 0.7151, 0.4862, 0.8321], ["Al", 0.8662, 0.7465, 0.7115], ["O", 0.2173, 0.1988, 0.8057], ["N", 0.5209, 0.2575, 0.7663], ["N", 0.5225, 0.4083, 0.8229], ["O", 0.3878, 0.1004, 0.8507], ["Al", 0.6281, 0.5016, 0.7123], ["Al", 0.7271, 0.3077, 0.7681], ["O", 0.4121, 0.6924, 0.796], ["Y", 0.293, 0.2824, 0.755], ["Al", 0.5699, 0.7951, 0.8752], ["O", 0.6891, 0.3488, 0.6453], ["Al", 0.1129, 0.0993, 0.8836], ["N", 0.8289, 0.5519, 0.702], ["Al", 0.73, 0.0684, 0.8257], ["Al", 0.0128, 0.1663, 0.9468], ["O", 0.2001, 0.0144, 0.9024], ["Al", 0.8249, 0.8473, 0.8527], ["Al", 0.5091, 0.8689, 0.7805], ["O", 0.514, 0.7951, 0.9142], ["O", 0.1538, 0.8442, 0.6431], ["Al", 0.6942, 0.2863, 0.8855], ["N", 0.6695, 0.6919, 0.7094], ["O", 0.5345, 0.3432, 0.6922], ["O", 0.7672, 0.4917, 0.7911], ["O", 0.9341, 0.9427, 0.7971], ["N", 0.0703, 0.7665, 0.7961], ["N", 0.0175, 0.9027, 0.6952], ["N", 0.4207, 0.5016, 0.9147], ["Al", 0.668, 0.7083, 0.7537], ["O", 0.1635, 0.316, 0.9629], ["O", 0.1635, 0.3509, 0.6436], ["Al", 0.9584, 0.9849, 0.7596], ["O", 0.6751, 0.3042, 0.9631], ["O", 0.146, 0.0228, 0.749], ["O", 0.36, 0.6881, 0.9622], ["O", 0.144, 0.809, 0.9636], ["O", 0.9776, 0.4838, 0.6444], ["O", 0.9753, 0.4971, 0.9623], ["Al", 0.1361, 0.8286, 0.8997], ["Al", 0.1965, 0.0422, 0.7081], ["N", 0.9414, 0.1471, 0.7523], ["N", 0.6791, 0.8742, 0.8367], ["Al", 0.084, 0.8257, 0.7581], ["O", 0.6424, 0.8359, 0.6441], ["O", 0.2371, 0.748, 0.9132], ["N", 0.0295, 0.97, 0.8524], ["O", 0.9977, 0.0046, 0.9643], ["O", 0.663, 0.6674, 0.7927], ["O", 0.34, 0.1702, 0.6459], ["Al", 0.3144, 0.8353, 0.7197], ["Al", 0.4677, 0.0922, 0.7466], ["Y", 0.9837, 0.3701, 0.8535], ["Al", 0.4068, 0.8593, 0.9316], ["Al", 0.0615, 0.821, 0.8343], ["Al", 0.3453, 0.4617, 0.8784], ["O", 0.4293, 0.7882, 0.6977], ["O", 0.7735, 0.2111, 0.7958], ["Al", 0.251, 0.6928, 0.8757], ["Al", 0.0308, 0.3588, 0.6651], ["Al", 0.6042, 0.8199, 0.7105], ["N", 0.8552, 0.1725, 0.9616], ["Al", 0.8344, 0.5111, 0.6619], ["N", 0.8433, 0.6905, 0.8388], ["N", 0.5423, 0.2886, 0.9096], ["O", 0.538, 0.9902, 0.8099], ["O", 0.1995, 0.5078, 0.8729], ["O", 0.9301, 0.1612, 0.8317]]}, "definitions": "The barrier for holes is the channel's valence edge less the insulator's, and that for electrons is the insulator's conduction edge less the channel's. By our own rule, the glass's valence edge passes over one filled level for every 20 anions, which in oxides usually puts it 0.2 to 0.7 eV under the highest, and with nitrogen can put it further. Its conduction edge passes over up to as many empty levels that are spread over fewer than ten atoms.", "run_times": ["r²SCAN and HSE06 on the channel's crystal (8 atoms): 8 s on 16 vCPUs (Intel Xeon).", "melt, quench and vibrations of the glass with PET-MAD, 6 runs (129 atoms): 2,874 to 3,002 s each on 4 vCPUs (AMD EPYC).", "r²SCAN relaxation of the glass in the DFT code, 6 runs (129 atoms): 122 to 283 s each on 16 vCPUs (AMD EPYC).", "levels of the glass in the DFT code, once with HSE06 and twice with dielectric-dependent PBE0, 6 runs (129 atoms): 175 to 355 s each on 16 vCPUs (AMD EPYC).", "melt and quench of the insulator on the channel with PET-MAD, 10 runs (296 atoms): 1,371 to 2,612 s each on 16 vCPUs (AMD EPYC).", "r²SCAN relaxation of the stack in the DFT code, 10 runs (392 atoms): 145 to 282 s each on 16 vCPUs (AMD EPYC)."]}